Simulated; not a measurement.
{"material": "amorphous Al₀.₇Ti₀.₃O₁.₆₅ on monolayer WS₂", "family": "amorphous insulators on monolayer channels", "design": {"channel": "WS2", "host": "Al", "guest": "Ti", "share": 0.3, "nitrogen": 0}, "what": "one periodic stack of amorphous Al₀.₇Ti₀.₃O₁.₆₅ and monolayer WS₂, with two interfaces", "formula": "Al34Ti15W12H8O85S24", "method": "A stack is periodic, with one perfect trigonal prismatic sheet of 12 formula units between the two faces of a film of the insulator. The film was melted and quenched alone by the learned potential PET-MAD, with every mass set to 25 u, and four hydrogens on each face, which extra anions balance (two H₂O in an oxide). Restraints kept it within 21 Å, the anions apart, and each hydrogen on an anion near its face. That potential, with D3's dispersion, laid the sheet on the film and set the stack's height. Then r²SCAN+rVV10 relaxed its atoms for up to about eight steps at Γ, and r²SCAN at one other k-point lined up the sheet and the film's middle by the potentials at their atoms. The insulator's edges are medians over 6 cells of the glass alone, which PET-MAD quenched and r²SCAN relaxed. They are from PBE0 with 1/ε∞ of exact exchange, in one snapshot of PET-MAD's zero-point and 300 K vibrations. The sheet is cut from the 2H crystal, as r²SCAN+rVV10 relaxes that. Its edges are the free sheet's in HSE06, each moved as spin–orbit coupling moves r²SCAN's. The code is our DFT code, but for the crystal, the spin–orbit shifts and the glass's ε∞, which are VASP's.", "check_against_measurements": {"summary": "This method failed its check, against 20 barriers for holes by photoemission on MoS₂ and WS₂ of one or more layers. A change of insulator was 1.31 eV off (root mean square), where 0.5 was allowed and predicting no change gives 1.28. The values were 1.0 eV off, and the worst, one each of TiO₂ and ZnO, 2.5 eV. Three changes of channel on silica were 0.95 eV off, against 0.57. Six conduction edges by internal photoemission were from 0.4 eV too low to 1.4 eV too high. These figures are from before hydrogen was tethered to the anions in the melt. The channel's gap, which the barrier for electrons subtracts, is unchecked, as are the density, the permittivity and the bonds.", "properties": {}}, "caveats": ["The barriers rest on the dipoles of the film's faces, which the potential and the assumed amount of hydrogen set, and the standard errors leave that out. The potential feels no long-range field, and nothing keeps a film unpolarised. So a stack's barriers are for the film's middle, between faces whose own can differ by 2 eV. An insulator that is grown on a sheet may meet it quite differently, and its screening of the sheet's gap isn't included.", "A stack has a gap if r²SCAN gives it over 0.3 eV at its one k-point. The others are averaged in, and the mean is unsound if they are the majority.", "By our own rule, a cell is partly crystallised if its cations' strongest Bragg peak is over half a perfect crystal's. Glassy ones have 0.15 to 0.4 of it, and some lie between.", "The hybrid's gaps of these glasses can miss those of real films by about 2 eV either way. Silica's is 9.9 eV against a measured 8.9 (Afanas'ev and Stesmans, 2000).", "The quick quench leaves defects in some films, such as molecules of water, or silicon with under four anions."], "against_photoemission": "This very pair wasn't compared. In the check's Al₂O₃ on monolayer WS₂, the barrier for holes is 0.32 eV above one group's measured value. This design may miss by another amount.", "this_stack": {"electron_barrier_ev": 0.896, "hole_barrier_ev": 3.068, "r2scan_gap_at_one_k_point_ev": 1.767}, "mean_of_all_stacks": {"electron_barrier_ev": 0.918, "hole_barrier_ev": 3.051, "percent_with_a_gap": 100.0}, "partly_crystallised": false, "strongest_bragg_peak_of_the_cations": 0.157, "closest_pair_across_without_hydrogen": {"atoms": "S–O", "angstrom": 2.88}, "hydrogens_on_no_anion": 0, "oxygens_with_two_or_more_hydrogens": 0, "quench_ps": 14.1, "structure_from_learned_potential": {"lattice_angstrom": [[10.97, 0.0, 0.0], [-5.485, 9.5, 0.0], [0.0, 0.0, 26.314]], "sites_fractional": [["W", 0.1524, 0.645, 0.0576], ["S", 0.8196, 0.3131, 0.9998], ["S", 0.8193, 0.3118, 0.1182], ["W", 0.3192, 0.9786, 0.0576], ["S", 0.9853, 0.6449, 0.9987], ["S", 0.9878, 0.6468, 0.1176], ["W", 0.153, 0.1452, 0.0583], ["S", 0.8191, 0.8123, 0.9989], ["S", 0.8195, 0.8122, 0.1174], ["W", 0.3194, 0.4781, 0.058], ["S", 0.9855, 0.1454, 0.9994], ["S", 0.9859, 0.1456, 0.1176], ["W", 0.4859, 0.8111, 0.0583], ["S", 0.1523, 0.4777, 0.9987], ["S", 0.1535, 0.4797, 0.1173], ["W", 0.4866, 0.3123, 0.0584], ["S", 0.1528, 0.9791, 0.9986], ["S", 0.1535, 0.9789, 0.1174], ["W", 0.6532, 0.6443, 0.0583], ["S", 0.3197, 0.3117, 0.999], ["S", 0.3195, 0.3123, 0.1177], ["W", 0.8188, 0.9781, 0.0584], ["S", 0.4866, 0.645, 0.9989], ["S", 0.486, 0.6444, 0.1173], ["W", 0.6531, 0.1453, 0.0584], ["S", 0.3205, 0.8122, 0.9983], ["S", 0.3189, 0.8114, 0.1163], ["W", 0.8194, 0.4793, 0.0589], ["S", 0.4874, 0.1457, 0.9988], ["S", 0.4861, 0.145, 0.117], ["W", 0.9863, 0.8122, 0.0581], ["S", 0.6534, 0.4782, 0.9989], ["S", 0.6523, 0.4784, 0.1182], ["W", 0.986, 0.3126, 0.0585], ["S", 0.6519, 0.9776, 0.9996], ["S", 0.6518, 0.9783, 0.1177], ["O", 0.2568, 0.0064, 0.832], ["Al", 0.11, 0.2033, 0.3658], ["O", 0.1201, 0.2878, 0.4265], ["O", 0.9262, 0.111, 0.3749], ["O", 0.6795, 0.5757, 0.3785], ["Al", 0.3075, 0.3304, 0.2799], ["Al", 0.8001, 0.5596, 0.5035], ["O", 0.2752, 0.4564, 0.6007], ["O", 0.8455, 0.6727, 0.558], ["O", 0.5509, 0.0711, 0.6494], ["O", 0.0927, 0.981, 0.5639], ["Ti", 0.3676, 0.9436, 0.8109], ["O", 0.1232, 0.9098, 0.2918], ["O", 0.9241, 0.567, 0.3687], ["O", 0.6847, 0.2691, 0.8318], ["Al", 0.1512, 0.1442, 0.5945], ["O", 0.2656, 0.9923, 0.6413], ["O", 0.5903, 0.1607, 0.4337], ["Ti", 0.7829, 0.457, 0.8244], ["O", 0.387, 0.5329, 0.3984], ["O", 0.5182, 0.5008, 0.5539], ["O", 0.8365, 0.9722, 0.7189], ["O", 0.959, 0.829, 0.3678], ["Al", 0.9474, 0.8389, 0.5226], ["O", 0.3444, 0.7677, 0.3099], ["O", 0.8371, 0.7185, 0.4685], ["O", 0.6593, 0.3876, 0.5108], ["O", 0.3227, 0.5326, 0.4875], ["Al", 0.5124, 0.2588, 0.2947], ["O", 0.3385, 0.4813, 0.2389], ["O", 0.7332, 0.8319, 0.8245], ["Al", 0.1829, 0.8864, 0.5743], ["Al", 0.3858, 0.9322, 0.6369], ["Al", 0.6354, 0.8816, 0.4408], ["Ti", 0.6668, 0.4837, 0.7052], ["O", 0.1531, 0.5849, 0.4294], ["O", 0.3459, 0.8888, 0.5729], ["Al", 0.0241, 0.658, 0.7772], ["Ti", 0.0025, 0.3515, 0.5704], ["O", 0.2973, 0.3353, 0.7419], ["O", 0.1933, 0.108, 0.3726], ["O", 0.0773, 0.7483, 0.6184], ["O", 0.9695, 0.7939, 0.7994], ["Ti", 0.7611, 0.6991, 0.7993], ["Al", 0.1488, 0.9398, 0.3625], ["O", 0.6546, 0.0414, 0.3509], ["Ti", 0.2729, 0.6888, 0.7328], ["O", 0.8308, 0.9116, 0.2947], ["O", 0.169, 0.3122, 0.314], ["O", 0.5003, 0.4865, 0.6675], ["Al", 0.4659, 0.6158, 0.5287], ["O", 0.0809, 0.5404, 0.7441], ["O", 0.332, 0.9463, 0.2134], ["Al", 0.8887, 0.9706, 0.658], ["O", 0.6686, 0.3227, 0.3372], ["O", 0.8177, 0.549, 0.7584], ["Al", 0.4162, 0.4263, 0.6094], ["O", 0.5242, 0.9818, 0.8573], ["Al", 0.2908, 0.0199, 0.2642], ["O", 0.4031, 0.661, 0.7624], ["O", 0.4274, 0.7084, 0.5768], ["O", 0.9355, 0.5351, 0.4775], ["Al", 0.7697, 0.5109, 0.338], ["O", 0.16, 0.0253, 0.7356], ["O", 0.334, 0.7695, 0.6663], ["O", 0.8681, 0.9457, 0.5232], ["O", 0.1275, 0.5576, 0.5537], ["Ti", 0.252, 0.5997, 0.6156], ["O", 0.0677, 0.1121, 0.8003], ["Al", 0.4605, 0.8537, 0.5343], ["O", 0.7151, 0.5712, 0.8484], ["O", 0.6079, 0.5896, 0.7512], ["Ti", 0.6171, 0.1895, 0.5003], ["Al", 0.5809, 0.1476, 0.7127], ["Al", 0.1042, 0.9715, 0.7991], ["O", 0.4728, 0.822, 0.4063], ["Ti", 0.4115, 0.6769, 0.2709], ["O", 0.4824, 0.7996, 0.2196], ["Al", 0.8945, 0.6731, 0.6208], ["Al", 0.0735, 0.418, 0.7002], ["Al", 0.9719, 0.4935, 0.4147], ["O", 0.7773, 0.1393, 0.9101], ["O", 0.9296, 0.2629, 0.5023], ["O", 0.8134, 0.2509, 0.5864], ["Al", 0.7767, 0.9761, 0.3465], ["O", 0.2615, 0.5274, 0.6894], ["Al", 0.9295, 0.2025, 0.4355], ["O", 0.4653, 0.3912, 0.3175], ["Al", 0.4624, 0.3169, 0.5247], ["O", 0.8143, 0.6323, 0.2864], ["O", 0.0815, 0.0993, 0.6588], ["Ti", 0.4131, 0.5131, 0.7279], ["O", 0.4556, 0.147, 0.5244], ["O", 0.3271, 0.7713, 0.4864], ["Al", 0.7085, 0.1313, 0.8508], ["O", 0.2637, 0.8858, 0.3844], ["O", 0.3357, 0.2548, 0.585], ["O", 0.0426, 0.4402, 0.6367], ["O", 0.7236, 0.8387, 0.3948], ["O", 0.3812, 0.3164, 0.47], ["O", 0.5665, 0.7776, 0.4956], ["O", 0.4269, 0.0691, 0.3122], ["O", 0.7866, 0.0099, 0.6158], ["Ti", 0.4196, 0.9137, 0.3544], ["Ti", 0.9211, 0.815, 0.2971], ["Al", 0.295, 0.3937, 0.4463], ["O", 0.5986, 0.2978, 0.2358], ["O", 0.6187, 0.0255, 0.5362], ["Al", 0.8059, 0.7382, 0.4056], ["Ti", 0.8217, 0.0739, 0.535], ["Al", 0.6967, 0.2091, 0.3786], ["O", 0.8707, 0.3101, 0.4045], ["O", 0.3283, 0.1933, 0.2561], ["O", 0.7686, 0.0503, 0.4591], ["O", 0.4621, 0.0136, 0.7523], ["Al", 0.3413, 0.6563, 0.4351], ["O", 0.7582, 0.1828, 0.7022], ["O", 0.0989, 0.8026, 0.5129], ["Al", 0.1347, 0.1758, 0.73], ["Al", 0.7296, 0.1271, 0.6353], ["O", 0.2371, 0.7638, 0.7964], ["Al", 0.8463, 0.1218, 0.7425], ["O", 0.5791, 0.3026, 0.718], ["O", 0.0227, 0.2543, 0.7263], ["O", 0.9633, 0.5459, 0.8338], ["O", 0.0378, 0.208, 0.5741], ["O", 0.7991, 0.096, 0.8051], ["O", 0.5385, 0.6739, 0.3095], ["Ti", 0.1055, 0.8953, 0.68], ["O", 0.7772, 0.5202, 0.6517], ["Ti", 0.1348, 0.6597, 0.4963], ["Al", 0.5143, 0.5436, 0.3548], ["O", 0.9084, 0.8201, 0.6558], ["O", 0.1063, 0.768, 0.7201], ["H", 0.3948, 0.0203, 0.1907], ["H", 0.6964, 0.3256, 0.2354], ["H", 0.3808, 0.4896, 0.2058], ["H", 0.4353, 0.8561, 0.2153], ["H", 0.753, 0.9273, 0.8141], ["H", 0.9903, 0.1173, 0.8158], ["H", 0.5181, 0.9112, 0.8807], ["H", 0.8653, 0.1416, 0.9137]]}, "structure_after_r2scan": {"lattice_angstrom": [[10.97, 0.0, 0.0], [-5.485, 9.5, 0.0], [0.0, 0.0, 26.314]], "sites_fractional": [["W", 0.1339, 0.6354, 0.0559], ["S", 0.801, 0.3046, 0.9973], ["S", 0.8007, 0.3023, 0.1164], ["W", 0.3009, 0.9688, 0.056], ["S", 0.9667, 0.6357, 0.9968], ["S", 0.9685, 0.6365, 0.1162], ["W", 0.1349, 0.1358, 0.0566], ["S", 0.8011, 0.8026, 0.9967], ["S", 0.801, 0.8027, 0.1161], ["W", 0.3006, 0.4688, 0.0561], ["S", 0.9683, 0.1358, 0.9974], ["S", 0.9674, 0.1357, 0.116], ["W", 0.4674, 0.802, 0.0565], ["S", 0.1337, 0.4684, 0.9965], ["S", 0.1343, 0.4695, 0.1159], ["W", 0.4681, 0.3034, 0.0563], ["S", 0.1342, 0.9692, 0.9967], ["S", 0.1352, 0.9693, 0.1162], ["W", 0.6346, 0.6356, 0.0564], ["S", 0.301, 0.3022, 0.9967], ["S", 0.3014, 0.3029, 0.1161], ["W", 0.8003, 0.9688, 0.0564], ["S", 0.4679, 0.6356, 0.9967], ["S", 0.4674, 0.6349, 0.1159], ["W", 0.635, 0.136, 0.0561], ["S", 0.3012, 0.8022, 0.9963], ["S", 0.3001, 0.801, 0.1152], ["W", 0.8007, 0.4696, 0.057], ["S", 0.4682, 0.1364, 0.9965], ["S", 0.4683, 0.1365, 0.1152], ["W", 0.9678, 0.8029, 0.0565], ["S", 0.635, 0.4695, 0.9967], ["S", 0.6339, 0.4694, 0.1164], ["W", 0.9672, 0.3028, 0.0565], ["S", 0.6328, 0.9677, 0.9969], ["S", 0.6341, 0.9693, 0.116], ["O", 0.2635, 0.0093, 0.8322], ["Al", 0.113, 0.2029, 0.3663], ["O", 0.1235, 0.2912, 0.4266], ["O", 0.9292, 0.1128, 0.3754], ["O", 0.6803, 0.5787, 0.3787], ["Al", 0.3105, 0.333, 0.2794], ["Al", 0.8026, 0.56, 0.504], ["O", 0.286, 0.4603, 0.6022], ["O", 0.849, 0.6738, 0.5582], ["O", 0.5555, 0.073, 0.6503], ["O", 0.0976, 0.9839, 0.5645], ["Ti", 0.3742, 0.946, 0.8125], ["O", 0.1302, 0.913, 0.2925], ["O", 0.9217, 0.5702, 0.3726], ["O", 0.6919, 0.2708, 0.8317], ["Al", 0.1576, 0.147, 0.5951], ["O", 0.2704, 0.9951, 0.6423], ["O", 0.5871, 0.157, 0.4315], ["Ti", 0.7924, 0.4592, 0.8262], ["O", 0.3876, 0.5357, 0.3976], ["O", 0.5241, 0.5038, 0.5538], ["O", 0.8444, 0.9753, 0.7188], ["O", 0.9628, 0.8322, 0.3672], ["Al", 0.9514, 0.8408, 0.5224], ["O", 0.3482, 0.7722, 0.3096], ["O", 0.8415, 0.7187, 0.4685], ["O", 0.6607, 0.386, 0.5104], ["O", 0.328, 0.5364, 0.4874], ["Al", 0.5157, 0.2631, 0.2946], ["O", 0.3406, 0.4863, 0.2404], ["O", 0.7401, 0.8333, 0.8252], ["Al", 0.1878, 0.8894, 0.5746], ["Al", 0.3899, 0.9344, 0.6379], ["Al", 0.6386, 0.8835, 0.4407], ["Ti", 0.6747, 0.4849, 0.7068], ["O", 0.155, 0.5876, 0.4303], ["O", 0.3503, 0.8915, 0.5738], ["Al", 0.031, 0.6606, 0.7775], ["Ti", 0.0073, 0.3543, 0.5711], ["O", 0.3031, 0.3359, 0.7424], ["O", 0.1954, 0.1079, 0.3755], ["O", 0.0818, 0.7517, 0.6182], ["O", 0.976, 0.795, 0.801], ["Ti", 0.7687, 0.7002, 0.801], ["Al", 0.1534, 0.9417, 0.3628], ["O", 0.659, 0.0432, 0.3507], ["Ti", 0.284, 0.6913, 0.7342], ["O", 0.8367, 0.9152, 0.2945], ["O", 0.1705, 0.3088, 0.314], ["O", 0.5086, 0.4887, 0.6685], ["Al", 0.4707, 0.6188, 0.5289], ["O", 0.0908, 0.5455, 0.7444], ["O", 0.3409, 0.9478, 0.2147], ["Al", 0.8922, 0.9728, 0.6574], ["O", 0.6717, 0.3262, 0.3375], ["O", 0.8248, 0.5494, 0.7601], ["Al", 0.4259, 0.4291, 0.61], ["O", 0.5292, 0.9843, 0.8595], ["Al", 0.2971, 0.0227, 0.2642], ["O", 0.4141, 0.6638, 0.7628], ["O", 0.4327, 0.7117, 0.5772], ["O", 0.9386, 0.5329, 0.4801], ["Al", 0.7717, 0.514, 0.3388], ["O", 0.1639, 0.0269, 0.7364], ["O", 0.3381, 0.7714, 0.6673], ["O", 0.8749, 0.9499, 0.5227], ["O", 0.1351, 0.5597, 0.5546], ["Ti", 0.2592, 0.6011, 0.6167], ["O", 0.0717, 0.1128, 0.8011], ["Al", 0.4645, 0.8567, 0.5347], ["O", 0.7243, 0.5733, 0.85], ["O", 0.6156, 0.5896, 0.7524], ["Ti", 0.6127, 0.1873, 0.4982], ["Al", 0.5867, 0.1484, 0.7139], ["Al", 0.1092, 0.9728, 0.7998], ["O", 0.4766, 0.8242, 0.4066], ["Ti", 0.4173, 0.6832, 0.2706], ["O", 0.4904, 0.8064, 0.2199], ["Al", 0.8992, 0.6753, 0.621], ["Al", 0.0818, 0.4211, 0.701], ["Al", 0.9728, 0.4945, 0.4165], ["O", 0.7872, 0.1403, 0.9097], ["O", 0.9358, 0.2614, 0.503], ["O", 0.8195, 0.2546, 0.5875], ["Al", 0.7808, 0.9775, 0.3462], ["O", 0.2698, 0.5291, 0.6904], ["Al", 0.9327, 0.204, 0.4353], ["O", 0.4683, 0.3955, 0.3173], ["Al", 0.465, 0.3187, 0.524], ["O", 0.8198, 0.6353, 0.2873], ["O", 0.0861, 0.1002, 0.659], ["Ti", 0.4214, 0.5135, 0.7286], ["O", 0.4512, 0.1449, 0.5221], ["O", 0.3306, 0.774, 0.4869], ["Al", 0.7136, 0.1319, 0.8516], ["O", 0.2667, 0.8858, 0.3851], ["O", 0.3426, 0.2574, 0.5851], ["O", 0.0518, 0.4439, 0.6375], ["O", 0.7295, 0.8425, 0.3954], ["O", 0.3873, 0.3227, 0.4692], ["O", 0.5713, 0.7816, 0.4962], ["O", 0.4313, 0.0727, 0.3132], ["O", 0.7897, 0.0121, 0.6156], ["Ti", 0.4237, 0.9178, 0.3546], ["Ti", 0.9272, 0.8187, 0.2961], ["Al", 0.2988, 0.3976, 0.4457], ["O", 0.6032, 0.3018, 0.2364], ["O", 0.6206, 0.0302, 0.5361], ["Al", 0.8106, 0.74, 0.4053], ["Ti", 0.8245, 0.0759, 0.5342], ["Al", 0.6989, 0.2106, 0.3777], ["O", 0.8712, 0.3112, 0.4057], ["O", 0.3334, 0.1959, 0.2567], ["O", 0.7704, 0.053, 0.4593], ["O", 0.4692, 0.014, 0.7538], ["Al", 0.344, 0.6594, 0.4349], ["O", 0.7636, 0.1842, 0.7027], ["O", 0.1029, 0.8044, 0.5134], ["Al", 0.1389, 0.1766, 0.731], ["Al", 0.7341, 0.1296, 0.6357], ["O", 0.2425, 0.7672, 0.7955], ["Al", 0.8516, 0.1228, 0.743], ["O", 0.5847, 0.3033, 0.7193], ["O", 0.0284, 0.2566, 0.727], ["O", 0.9735, 0.5482, 0.8342], ["O", 0.046, 0.214, 0.5761], ["O", 0.8008, 0.0952, 0.805], ["O", 0.5434, 0.6801, 0.31], ["Ti", 0.1074, 0.8983, 0.68], ["O", 0.7848, 0.523, 0.6531], ["Ti", 0.139, 0.6619, 0.4971], ["Al", 0.5165, 0.5478, 0.3543], ["O", 0.9108, 0.8223, 0.6547], ["O", 0.1, 0.7678, 0.7197], ["H", 0.3979, 0.0189, 0.19], ["H", 0.7011, 0.3304, 0.2351], ["H", 0.3633, 0.4899, 0.2047], ["H", 0.4439, 0.8644, 0.2165], ["H", 0.7585, 0.9287, 0.8152], ["H", 0.9979, 0.121, 0.8181], ["H", 0.5199, 0.9264, 0.8886], ["H", 0.8802, 0.1533, 0.912]]}, "definitions": "The barrier for holes is the channel's valence edge less the insulator's, and that for electrons is the insulator's conduction edge less the channel's. By our own rule, the glass's valence edge passes over one filled level for every 20 anions, which in oxides usually puts it 0.2 to 0.7 eV under the highest, and with nitrogen can put it further. Its conduction edge passes over up to as many empty levels that are spread over fewer than ten atoms.", "run_times": ["r²SCAN and HSE06 on the channel in our DFT code, 2 runs (3 to 12 atoms): 22 to 28 s each on 16 vCPUs (AMD EPYC, Intel Xeon).", "melt, quench and vibrations of the glass with PET-MAD, 6 runs (114 atoms): 2,612 to 3,048 s each on 4 vCPUs (AMD EPYC).", "r²SCAN relaxation of the glass in our DFT code, 6 runs (114 atoms): 104 to 600 s each on 16 vCPUs (AMD EPYC, Intel Xeon).", "levels of the glass in our DFT code, once with HSE06 and twice with dielectric-dependent PBE0, 6 runs (114 atoms): 201 to 953 s each on 16 vCPUs (AMD EPYC).", "melt and quench of the film with PET-MAD, 16 runs (142 atoms): 2,264 to 2,552 s each on 4 vCPUs (AMD EPYC).", "relaxation of the sheet on the film with PET-MAD and D3, 16 runs (178 atoms): 269 to 775 s each on 4 vCPUs (AMD EPYC, Intel Xeon).", "r²SCAN+rVV10 relaxation of the stack in our DFT code, 16 runs (178 atoms): 60 to 148 s each on 16 vCPUs (AMD EPYC, Intel Xeon)."]}